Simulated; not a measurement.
{"formula": "GeSiF6", "space_group": "Fmmm", "property": "spin–orbit splittings at the band edges", "method": {"name": "r²SCAN with spin–orbit coupling", "program": "dft", "known_error": "In our tests on 11 semiconductors with no atom heavier than tellurium, r²SCAN's split-off energies were typically 5% under the measured ones (in Carrier and Wei, arXiv:cond-mat/0403409), while its gaps are usually too narrow, and its spin splittings have had only one test against measurement (Sakano et al., arXiv:1205.3005)."}, "notes": ["The bands, and so the gap, were made self-consistent with spin–orbit coupling, with no atom moved.", "The crystal has an inversion, which with time reversal keeps every level twofold, so no band's spins are split.", "Coordinates of k are in the reciprocal axes of the conventional cell.", "The remaining notes are on the crystal's structure and ground state.", "The gap of a halide in r²SCAN+rVV10 is typically 25 to 35% too narrow, by our tests."], "structure": {"cell": {"a": 6.348, "b": 7.787, "c": 10.04}, "sites": [["Ge", "4a", 0, 0, 0], ["Si", "4b", 0, 0, 0.5], ["F", "8h", 0, 0.2804, 0], ["F", "16n", 0.1901, 0, 0.3825]], "relaxed_in": "r²SCAN+rVV10", "starting_structure": "a calculated one from the Alexandria database"}, "values": {"r²SCAN_gap_without_the_coupling_eV": 4.84, "r²SCAN_gap_with_the_coupling_eV": 4.83, "valence_top_at": "near k = (0.53, 0.1, 0.97)", "conduction_bottom_at": "zone-boundary point k = (1, 0, 0)", "valence_spin_splitting_meV": 0, "valence_spin_splitting_coefficient_α_eV_Å": 0, "conduction_spin_splitting_meV": 0, "conduction_spin_splitting_coefficient_α_eV_Å": 0}, "ground_state": {"method": "r²SCAN+rVV10", "program": "dft", "energy_above_hull_meV_per_atom": 121, "magnetic_order": "none"}, "notes_on_the_results": {"notes": ["Without the coupling, neither edge is a threefold level that lies clear of the other bands, so no split-off energy is given."]}, "run_times": {"this_property": ["r²SCAN single point, 2 runs (8 atoms): 5 s (72 k-points) and 10 s (288 k-points) on 4 vCPUs (AMD EPYC).", "r²SCAN single point with band energies, 3 runs (8 atoms, 72 k-points): from 6 s (bands at 15 k-points) to 13 s (bands at 99 k-points) on 4 vCPUs (AMD EPYC), summing to 27 s.", "r²SCAN+SOC single point with band energies (8 atoms, 72 k-points, with a search for the band edges over many further k-points): 8 s on 16 vCPUs (AMD EPYC).", "Together these used 4.9 vCPU-minutes."]}}